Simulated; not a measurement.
{"formula": "MgAg2Zn2Ga2", "space_group": "C2/m", "property": "Bader charges", "method": {"name": "r²SCAN, with Bader's analysis of the density", "program": "our DFT code", "known_error": "In our tests on over 100 crystals, our DFT code's and VASP's mean charges of an element differed by 0.01 e in the median, and by about 0.3 e at most, in perchlorates, where our DFT code's match a calculation with all the electrons."}, "notes": ["A Bader charge is not an oxidation state: in a salt it's usually smaller, and in an alloy it also counts how the atoms share the space.", "Our own script averages the atoms' charges, and gives any maximum of the density on a bond between two like atoms of a non-metal or metalloid to those atoms.", "Electrons between the atoms, as in an electride, count as an atom's unless the density has a maximum there."], "values": {"mean_charges_e": {"Mg": 1.57, "Ag": -0.5, "Zn": 0.12, "Ga": -0.41}, "mean_basin_volumes_Å3": {"Mg": 6.3, "Ag": 20.2, "Zn": 14.6, "Ga": 20.6}}, "structure": {"cell": {"a": 8.798, "b": 3.859, "c": 6.907, "beta": 93.54}, "sites": [["Mg", "2a", 0, 0, 0], ["Ag", "4i", 0.43, 0, 0.2983], ["Zn", "4i", 0.1436, 0, 0.4305], ["Ga", "4i", 0.2818, 0, 0.832]], "relaxed_in": "r²SCAN", "starting_structure": "a calculated one from the Alexandria database"}, "ground_state": {"method": "r²SCAN", "program": "our DFT code", "energy_above_hull_meV_per_atom": 71, "magnetic_order": "none"}, "run_times": {"this_property": ["Our DFT code, r²SCAN single point with Bader charges (7 atoms, 784 k-points): 12 s on 16 vCPUs (AMD EPYC)."]}}